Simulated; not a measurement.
{"formula": "CuInSe2", "space_group": "P-4m2", "property": "lattice thermal conductivity", "of": {"temperature_K": 600}, "method": {"name": "the phonons' Boltzmann equation with three-phonon, four-phonon and isotope scattering but none by electrons, and wave-like tunnelling between branches, on forces from r²SCAN+rVV10", "program": "The DFT code, phono3py 4.13 and FourPhonon 1.3, with our own scripts for the force constants", "known_error": "In our tests near 300 K, some in PBEsol, crystals that were too anharmonic for this method or had imaginary modes came out at 0.3 to 4 times the measured value."}, "notes": ["The crystal is taken as perfectly ordered, and any mixing of its elements on one kind of site, as in a solid solution, would usually lower the conductivity, and greatly if their masses differ widely.", "The supercells' electrons are smeared by 0.2 eV, which weakens any anomaly that comes from the Fermi surface.", "Wavevectors q are in the reciprocal axes of the conventional cell.", "The remaining notes are on the crystal's structure and ground state.", "r²SCAN+rVV10 puts Cu's and Ag's filled d levels too high, so such a compound's gap is typically 0.6 to 1.1 eV too narrow, and can close."], "caution": "Some of these results are doubtful; see the notes after them.", "values": {"conductivity_W_per_m_K": null}, "structure": {"cell": {"a": 4.104, "c": 5.751}, "sites": [["Cu", "1a", 0, 0, 0], ["In", "1c", 0.5, 0.5, 0.5], ["Se", "2g", 0, 0.5, 0.2197]], "relaxed_in": "r²SCAN+rVV10", "starting_structure": "a calculated one from the Alexandria database"}, "ground_state": {"method": "r²SCAN+rVV10", "program": "dft", "energy_above_hull_meV_per_atom": 0, "magnetic_order": "none"}, "notes_on_the_results": {"notes": ["The conductivity isn't settled, since in displacements as large as thermal motion's at 600 K the cubic forces are 30.8% of the harmonic ones, and we trust force constants of the lattice at rest only up to 30%. The fitted force constants give no imaginary phonon.", "Its phonons' widths are on average 9.4% of their frequencies, where we trust this perturbation theory only up to 8%. The solution itself came to 3.24 W/(m K), as a mean over directions. That and the figures below may be far off, and count as no values. In our tests, crystals that were too anharmonic mostly came out at 0.4 to 0.9 times their measured conductivities, but CuI at 4 times. The force constants were fitted to the forces in 128 randomly displaced supercells, without the long-range forces of Born charges, which need a gap.", "By direction, the solution came to 3.41 W/(m K) in the plane of a and b, and 2.91 along c.", "In r²SCAN+rVV10 the crystal has no gap, or one of under 0.1 eV. Heat that electrons carry, which is most of a good metal's, is left out, and so is their scattering of phonons. In our test, InAs, InSb and black phosphorus, whose calculated gaps are under 0.1 eV, came within 13% of their measured conductivities. Cu, TiC and θ-TaN came within 15% of the lattice's part in published calculations that have that scattering, but W was 4 times as high. Al was about 2 to 3.5 times as high as published even without it. TiN, HfN, TaC and NbC, which were checked for their high values, were 4 to 9 times as high as published lattice parts.", "The heat capacity is 1.69 MJ/(m³ K). In displacements as large as classical thermal motion's, the cubic forces are 31% of the harmonic ones. The strongest bonds set that figure, which says little of a loosely held atom. Over all the modes, most of which carry little heat, the phonons' widths are on average 9.4% of their frequencies. Four-phonon collisions make 36% of the scattering of those that carry the heat.", "Half of the heat is carried by phonons below 28 cm⁻¹, and nine tenths below 71, in a spectrum that reaches 236 and whose widest gap runs from 153 to 172. Half is carried by free paths of over 73 nm, in modes that hold 0.58% of the heat capacity. Half is carried by phonons that are faster than 2.1 km/s, and half by those that live longer than 36 ps. These medians follow whichever modes still carry the heat, so more scattering can raise them.", "By frequency, 23% of the heat is carried below 20 cm⁻¹, and from there, in steps of 10 cm⁻¹, the shares are 30, 17, 10, 5, 4, 3, 2 and 2%, with 3% above 100. By branch, counted from the lowest at each wavevector, the first 6 carry 31, 31, 24, 4, 10 and 0%, and the other 6 together 1%.", "These are the 8 modes with the largest shares of the heat on this mesh of 3,757 wavevectors, each with its number of equivalent wavevectors, its frequency, speed and lifetime, and their joint share: branch 3 at q = (1/17, 0, 0), ×4, 20 cm⁻¹, 4.2 km/s, 110 ps, 5.2%; branch 3 at q = (1/17, 0, 1/13), ×8, 28 cm⁻¹, 4.2 km/s, 53 ps, 4.4%; branch 2 at q = (1/17, 0, 0), ×4, 11 cm⁻¹, 2.3 km/s, 240 ps, 3.4%; branch 2 at q = (1/17, 0, 1/13), ×8, 12 cm⁻¹, 1.9 km/s, 160 ps, 2.7%; branch 3 at q = (1/17, 1/17, 1/13), ×8, 33 cm⁻¹, 3.9 km/s, 38 ps, 2.4%; branch 3 at q = (1/17, 1/17, 0), ×4, 26 cm⁻¹, 3.8 km/s, 66 ps, 2.2%; branch 1 at q = (1/17, 0, 1/13), ×8, 11 cm⁻¹, 1.7 km/s, 150 ps, 2.0%; branch 1 at q = (0, 0, 1/13), ×2, 10 cm⁻¹, 2.2 km/s, 290 ps, 1.9%. The modes nearest Γ also stand for the longer waves that the mesh misses, so their shares, and those of the lowest frequencies, depend on the mesh. The four-phonon rates are sampled at random, so the lifetime and share of a mode that is scattered mostly that way can be far off.", "It would be 58% higher without four-phonon scattering, the same with one isotope of each element, and 1% lower by relaxation times, which treat every collision as resisting the flow. Tunnelling between modes gives 4% of it, or 0.14 W/(m K), which is left out of the shares of the heat above. Our own correction for the longest sound waves, which phono3py's mesh samples poorly, gives 12% of the conductivity. In grains of 100 nm, whose walls scatter every phonon, it is 1.88 W/(m K), or 58% as much. Of the heat in those grains, tunnelling aside, half is carried below 39 cm⁻¹ and nine tenths below 88, and the lowest three branches carry 76%. With the bulk crystal's tunnelling, the conductivity within such a grain is 2.04 W/(m K) along a, 2.04 along b and 1.55 along c. Tunnelling isn't calculated again for the mean values without four-phonon scattering, with one isotope of each element and in grains, but is held at 0.14 W/(m K).", "By the fitted force constants, the lowest optical mode at Γ is 51 cm⁻¹, moving the atoms mostly perpendicular to c, with 35% of its kinetic energy on Se, 34% on Cu and 31% on In; and the lowest mode of the waves that double the cell, at R, is 38 cm⁻¹, moving the atoms mostly perpendicular to c, with 65% of its kinetic energy on In and 35% on Se. Under 40 cm⁻¹ the fit can be off by tens of cm⁻¹, and can hide a weak instability.", "At 600 K its phonons are strongly damped. Heat then also shifts their frequencies, which is left out, and can change the value by a third or more.", "A separate calculation of its harmonic spectrum, by frozen waves, found no imaginary mode at its own wavevectors."]}, "run_times": {"this_property": ["Drawing of randomly displaced supercells: 1 s on 4 vCPUs (AMD EPYC).", "r²SCAN+rVV10 single point, 130 runs: from 10 s (16 atoms, 45 k-points) to 78 s (32 atoms, 80 k-points) on 16 vCPUs, summing to 55 min.", "r²SCAN+rVV10 single point, 2 runs (16 atoms, 3×3×3 k-mesh): 22 to 26 s each on 4 vCPUs (AMD EPYC).", "phono3py and FourPhonon, phonon Boltzmann transport with three-phonon scattering and randomly sampled four-phonon processes, after a fit of force constants to given forces (4 atoms, 3,757 three-phonon q-points): 2.9 min on 16 vCPUs (AMD EPYC).", "Together these used 15 vCPU-hours."]}}